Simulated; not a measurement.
{"formula": "Mn4PuS8", "space_group": "R-3m", "property": "band gap", "method": {"name": "HSE06, without phonons or spin–orbit coupling", "program": "dft"}, "notes": ["HSE06 exaggerates a metal's splitting of the spins, and can make a half-metal of one that really has no such gap, or no moments.", "The calculation keeps the crystal's symmetry, so it could miss a gap that needs orbitals or charges to order, or atoms to pair.", "The remaining notes are on the crystal's structure and ground state.", "A partly filled 5f shell has several states in r²SCAN, and a calculation can end in one that is up to 0.1 eV per atom above the lowest, with another gap and another ranking of the magnetic orders.", "r²SCAN puts the filled 5f levels of plutonium too high and the empty ones too low, which can close a gap, and then makes its magnetic order unreliable.", "Without a U, r²SCAN can turn an insulating sulfide or selenide with moments into a metal, as r²SCAN did GaV₄S₈ in our tests, though most such metals had no gap in HSE06 either.", "r²SCAN can give a metal moments that are too large, or that the real one lacks, and can choose the wrong order."], "caution": "Some of these results are doubtful; see the notes after them.", "structure": {"cell": {"a": 7.021, "c": 19.67}, "sites": [["Mn", "3a", 0, 0, 0], ["Mn", "9e", 0.5, 0, 0], ["Pu", "3b", 0, 0, 0.5], ["S", "6c", 0, 0, 0.2683], ["S", "18h", 0.1625, 0.8375, 0.5975]], "relaxed_in": "r²SCAN", "starting_structure": "a calculated one from the Alexandria database"}, "values": {"band_gap_eV": 0.0, "gap_of_one_spin_eV": 2.48}, "ground_state": {"method": "r²SCAN", "program": "dft", "energy_above_hull_meV_per_atom": 53, "band_gap_eV": 0.0, "band_gap_with_spin_orbit_eV": 0.0, "magnetic_order": "ferromagnetic", "kind_of_order_is_decided_in_this_method": false}, "notes_on_the_results": {"notes": ["It is a half-metal in HSE06: the minority spin has a gap of 2.48 eV, with the Fermi level about 1.3 eV above the gap's lower edge.", "In r²SCAN it is a half-metal too.", "The remaining notes are on the crystal's structure and ground state.", "The ground state's moments on plutonium are the spins alone, without the orbital moments that spin–orbit coupling brings. The real moments on plutonium, and their order, may be quite different, or they may vanish.", "The magnetic order is undecided, since the lowest states are too close to rank with confidence."], "on_the_method": {"known_error": "In our tests HSE06 and r²SCAN disagreed on which magnets are half-metals, as on Co₂MnSi and Co₂FeSi, and we have no test of one spin's gap against measurement."}}, "run_times": {"this_property": ["HSE06 single point with band energies (13 atoms, 4×4×4 k-mesh, bands at 2 k-points, spin-polarised): 6.4 min on 16 vCPUs (Intel Xeon).", "HSE06 single point with band energies, 3 runs (13 atoms, 4×4×4 k-mesh, bands at 2 k-points, spin-polarised): 4.7 to 7.0 min each on 32 vCPUs (Intel Xeon), summing to 17 min.", "PBEsol+U single point, 7 runs (13 atoms, 2×2×2 k-mesh, spin-polarised): 11 s to 2.8 min each on 4 vCPUs (Intel Xeon), summing to 4.3 min.", "PBEsol+U search for the lowest filling of the orbitals (13 atoms, 2×2×2 k-mesh, spin-polarised, light settings): 3.5 min on 4 vCPUs (Intel Xeon).", "Together these used 12 vCPU-hours."]}}